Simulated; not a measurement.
{"formula": "BaAu2SnS4", "space_group": "I222", "property": "refractive index and optical absorption", "method": {"name": "r²SCAN+rVV10 by independent particles, moved to HSE06's gap, without excitons, local fields, phonons or spin–orbit coupling", "program": "dft", "known_error": "In our tests on 54 crystals with direct gaps over 1.2 eV, it missed the refractive index measured below the gap by 3% on average, while Abbe numbers were about a quarter too high, and absorption near the edge was often only half the measured."}, "notes": ["If p, d or f levels of Au form a band edge, spin–orbit coupling mixes them, which can brighten a weak or forbidden transition, though not one that parity forbids.", "The onsets share the error of HSE06's gap. In our tests on 150 semiconductors to which it gave 1 to 4 eV, HSE06 missed the measured gap by 0.3 eV on average, and was up to about 1 eV too narrow in ionic ones.", "Coordinates of k are in the reciprocal axes of the conventional cell."], "caution": "Some of these results are doubtful; see the notes after them.", "structure": {"cell": {"a": 6.533, "b": 7.811, "c": 8.136}, "sites": [["Ba", "2a", 0, 0, 0], ["Au", "4j", 0, 0.5, 0.1806], ["Sn", "2c", 0, 0, 0.5], ["S", "8k", 0.2125, 0.1758, 0.323]], "relaxed_in": "r²SCAN+rVV10", "starting_structure": "a calculated one, made by putting other elements into a structure from the Materials Project or the Crystallography Open Database and relaxing it with the learned potential PET-OMat"}, "values": {"refractive_index_at_long_wavelengths": 2.55, "electronic_permittivity": 6.49, "refractive_index_at_589_nm": 2.78, "refractive_index_at_589_nm_by_polarisation": {"along a": 2.86, "along b": 2.81, "along c": 2.65}, "birefringence_at_long_wavelengths": 0.183, "birefringence_at_589_nm": 0.205, "abbe_number": null, "onset_of_direct_absorption_at_1_per_μm_eV": 2.67, "onset_above_band_gap_eV": 1.15, "onset_of_direct_absorption_at_10_per_μm_eV": 2.84, "direct_absorption_at_589_nm_per_μm": 0.15, "efficiency_of_an_ideal_solar_cell_0.5_μm_thick_by_direct_absorption_percent": 7.3}, "ground_state": {"method": "r²SCAN+rVV10", "program": "dft", "energy_above_hull_meV_per_atom": 24, "magnetic_order": "none"}, "notes_on_the_results": {"notes": ["Every transition is moved up by 0.53 eV, which makes the least direct gap 1.85 eV, as in HSE06. The band gap in HSE06 is 1.51 eV, and without phonons nothing is absorbed between the two.", "The transition across r²SCAN+rVV10's least direct gap, at the zone-boundary point k = (0, 0, 1), is weak: its Kane energy 2|p|²/m is 0.09 eV, as a mean over polarisations (0.00 along a, 0.00 along b and 0.27 along c). The first transition at that point whose mean Kane energy is 1 eV or more lies 1.09 eV higher.", "Direct absorption that is under 1 per μm, but can still matter in a thick piece, begins at the least direct gap of 1.85 eV.", "The polarisations' onsets lie close together: their spread, from where one reaches 1 per μm to where all do, is 0.05 eV.", "Up to 9 eV, the mean ε₂, smoothed by 0.1 eV, has peaks of 3.4 at 3.0 eV, 7.7 at 3.9 eV, 8.0 at 5.6 eV and 8.0 at 7.0 eV.", "Light of 589 nm lies above the direct gap, so the index there is the real part of a complex one, which we haven't tested and which can change fast with the wavelength. The mean index rises by 0.2535 from 656 to 486 nm, for an Abbe number of 7.0, which doesn't count, since the crystal absorbs at or near those wavelengths.", "Sunlight (AM1.5G) offers 28.5 mA/cm² above the band gap of 1.51 eV, of which a film 500 nm thick on a mirror, with no reflection at its front, absorbs 6.7 by direct transitions. With only the radiative loss of a perfect absorber with that gap, a film's efficiency would be 7.3%. With so indirect a gap a real film also absorbs with a phonon's help, as silicon does, and could be far more efficient.", "Spin–orbit coupling, which is left out, narrows the band gap by 0.05 eV, but hardly changes the least direct one.", "The remaining notes are on the crystal's structure and ground state.", "The crystal lies 24 meV per atom above another structure of this formula, one from OQMD in space group C222_1.", "At its size, the gap in r²SCAN+rVV10 is typically 20 to 40% too narrow, by our tests, and can be under half the real one."]}, "run_times": {"this_property": ["HSE06 single point with band energies (8 atoms, 4×4×4 k-mesh, bands at 1 k-point): 14 s on 16 vCPUs (AMD EPYC).", "r²SCAN+rVV10 single point with independent-particle optics (8 atoms, 192 k-points, 48-point k-mesh for the optics, 86 bands, k·p interpolation between the k-points): 53 s on 4 vCPUs (AMD EPYC).", "r²SCAN+rVV10 single point with independent-particle optics (8 atoms, 192 k-points, 1 k-point for the optics, 18 empty bands): 32 s on 4 vCPUs (AMD EPYC).", "Together these used 9.4 vCPU-minutes."]}}